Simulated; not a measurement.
{"formula": "Ga3AlP4", "space_group": "P-43m", "property": "a dopant's or impurity's charge states, levels and formation energy", "of": {"defect": "Cu on Al's site"}, "series": ["Guests on Al's site in Ga3AlP4 (P-43m)", "Cu on Al's site in different crystals"], "results": {"r²SCAN": {"method": {"name": "r²SCAN supercell at one k-point, searched from several starting structures in PBEsol, corrected for its size, and set against HSE06's band edges, with the energies of the states that are stable or nearly so from a larger supercell of 96 atoms", "program": "VASP 6.6.1 for the supercells and the alignment of the band edges, and our DFT code for the host's permittivities, gap in HSE06 and competing phases, with our own scripts for the search, the relaxations and the size correction", "known_error": "As it's run here, against 45 measured levels of 3d metals on a site (19 in Si or Ge), this method was 0.21 eV off on average, or 17% of the gap (101% at worst), and mostly too high, where guessing mid-gap is 24% off. Any that it didn't find in the gap (8) count as at its edge. That missed our pass mark, since it often mistook the change from one guest to another. As it's run here, 30 levels of 3d metals were 0.19 eV from measured ones on average, or 22% of their mean depth, and mostly too high. Any that it didn't find in the gap (1) count as at its edge. The tests of the method as it's run here weren't blind: the calculation, and our rules for which values count, were refined after results on those cases had been seen, though nothing was fitted to them. With earlier builds and no larger supercell, a blind test passed our mark on 28 levels of Ti to Cu, nearly all in tetrahedral semiconductors, whose depths were 0.18 eV from measured ones on average (21% of the mean depth), though both in gaps of over 3.5 eV were 0.8 eV too high. Localised holes have come out as much as 0.8 eV too deep, which for Zn in Ga₂O₃ was 108% of the measured depth. Formation energies were checked only for 8 interstitial 3d metals in Si, and were 0.43 eV (16%) from measured ones on average, and mostly too low.", "formation_energies": "They are VASP's, all lowered by 0.03 eV, which is our DFT code's difference from it on single points at a charge of −2, each with its own elements. That is because VASP's PAW files here are lighter."}, "values": {"host_band_gap_in_HSE06_eV": 2.29, "stable_charges": [1, 0, -1, -2], "transition_levels": [{"charges": "+1/0", "above_valence_band_eV": 0.04, "below_conduction_band_eV": 2.24}, {"charges": "0/-1", "above_valence_band_eV": null, "below_conduction_band_eV": null}, {"charges": "-1/-2", "rests_on": "the carrier's orbital in the distorted cell without it, which avoids self-interaction", "above_valence_band_eV": 1.14, "below_conduction_band_eV": 1.15, "kind": "hole localised at the defect"}], "formation_energy_with_fermi_level_at_valence_band_top_eV": {"+2": 2.35, "+1": 1.52, "0": 1.56, "-1": 2.13, "-2": 3.27}, "formation_energy_with_fermi_level_in_mid_gap_eV": 0.98, "growth_for_these_energies": {"favours_the_defect": "most", "chemical_potentials_from_elements_at_0_K_eV": {"Cu": -0.08, "Al": -1.28}, "in_equilibrium_with": ["solid Cu₂P from Alexandria", "solid CuP₂ from the Materials Project", "solid AlP from the Materials Project"]}, "unpaired_electrons": {"+1": 3, "0": null, "-1": 1, "-2": 0}}, "bader_charges": {"method": "Bader's partition of r²SCAN's density in our DFT code, on VASP's structures and spins, in units of e. They are usually much smaller than formal charges.", "by_the_cell's_charge": {"+1": {"guest": 0.39, "atom_that_it_replaces": 2.21, "nearest_neighbours": [{"element": "P", "count": 4, "mean_charge": -0.73, "in_the_perfect_crystal": -1.24}]}, "0": {"guest": 0.38, "atom_that_it_replaces": 2.21, "nearest_neighbours": [{"element": "P", "count": 4, "mean_charge": -0.79, "in_the_perfect_crystal": -1.24}]}, "−2": {"guest": 0.26, "atom_that_it_replaces": 2.21, "nearest_neighbours": [{"element": "P", "count": 4, "mean_charge": -0.86, "in_the_perfect_crystal": -1.24}]}}}, "second_code": {"method": "Our DFT code repeated the stable states in r²SCAN as single points on VASP's structures and spins, with its own PAW files and its own energies of the elements. It then searched each for a lower electronic state, with the spin free and the atoms held. The structures, the band edges, any change in a larger supercell and any hydrogen-like estimate are taken from the first calculation, so those aren't checked. For a localised carrier only the closed shell at its structure was repeated, since its energy is taken from that.", "levels_above_valence_band": {"(+1/0)": {"VASP_eV": 0.04, "dft_eV": 0.04, "difference_as_percent_of_the_gap": 0.0}, "(−1/−2)": {"VASP_eV": 1.14, "dft_eV": 1.13, "difference_as_percent_of_the_gap": -0.3}}, "formation_energy_from_the_elements_in_mid_gap": {"VASP_eV": 2.21, "dft_eV": 2.18, "difference_as_percent": -1.1}, "search_by_charge": {"+1": "It found no state more than 0.05 eV lower.", "0": "It found no state more than 0.05 eV lower.", "−2": "It found no state more than 0.05 eV lower."}}}, "HSE06": {"method": {"name": "HSE06 supercell at one k-point, with the atoms relaxed from where r²SCAN left them after a search in PBEsol, and corrected for its size, with r²SCAN's changes of energy in a larger supercell of 96 atoms", "program": "Our DFT code, after the semilocal runs in VASP 6.6.1, with our own scripts for the search, the relaxations and the size correction", "known_error": "As it's run here, against 45 measured levels of 3d metals on a site (19 in Si or Ge), this method was 0.18 eV off on average, or 16% of the gap (101% at worst), where guessing mid-gap is 24% off. Any that it didn't find in the gap (7) count as at its edge. That missed our pass mark, since it often mistook the change from one guest to another. As it's run here, 30 levels of 3d metals were 0.18 eV from measured ones on average, or 21% of their mean depth. Any that it didn't find in the gap (5) count as at its edge. The tests of the method as it's run here weren't blind: the calculation, and our rules for which values count, were refined after results on those cases had been seen, though nothing was fitted to them. It usually binds a localised hole less deeply than the study in r²SCAN does."}, "values": {"host_band_gap_eV": 2.29, "stable_charges": [0, -1, -2], "transition_levels": [{"charges": "0/-1", "above_valence_band_eV": 0.49, "below_conduction_band_eV": 1.79}, {"charges": "-1/-2", "above_valence_band_eV": 1.01, "below_conduction_band_eV": 1.28}], "capture_of_a_carrier": {"charge_before": -1, "captures": "electron", "zero_phonon_line_eV": 1.28, "relaxation_energy_eV": 0.19, "mean_phonon_energy_meV": 29, "huang_rhys_factor": 6.5, "classical_barrier_to_nonradiative_capture_eV": 1.53, "emission_peak_if_radiative_eV": 1.08, "emission_width_at_300_K_eV": 0.25}}}, "DD-RSH-CAM": {"method": {"name": "DD-RSH-CAM supercell at one k-point, with the atoms relaxed from where r²SCAN left them after a search in PBEsol, and also from where the other hybrid did, and corrected for its size, with r²SCAN's changes of energy in a larger supercell of 96 atoms", "program": "Our DFT code, after the semilocal runs in VASP 6.6.1, with our own scripts for the search, the relaxations and the size correction", "known_error": "As it's run here, against 42 measured levels of 3d metals on a site (19 in Si or Ge), this method was 0.23 eV off on average, or 19% of the gap (89% at worst), where guessing mid-gap is 24% off. Any that it didn't find in the gap (7) count as at its edge. That missed our pass mark, since it often mistook the change from one guest to another. It gave no value for 3 more. As it's run here, 27 levels of 3d metals were 0.44 eV from measured ones on average, or 51% of their mean depth. We count that as a miss. Any that it didn't find in the gap (7) count as at its edge. It gave no value for 3 more, which may be the harder ones. The tests of the method as it's run here weren't blind: the calculation, and our rules for which values count, were refined after results on those cases had been seen, though nothing was fitted to them. Localised holes have come out over 1 eV too deep, which for Li in MgO is over 150% of the measured depth."}, "values": {"stable_charges": null, "transition_levels": null}}}, "agreement": "The functionals r²SCAN and HSE06 agree that this defect can turn negative (an acceptor level), but not on whether it can also turn positive (a donor level): in r²SCAN it is stable at a charge of +1, 0, −1 and −2; in HSE06 at 0, −1 and −2. A level counts here however deep it is, and needn't dope the crystal. The defect has no settled list of charges in DD-RSH-CAM. The one level that can be compared is (−1/−2): r²SCAN and HSE06 put it 50% and 44% of the way up their gaps, and differ by 6% of the gap. Levels that aren't settled in r²SCAN and DD-RSH-CAM are left out of this comparison, and may differ more. These results aren't independent: the hybrids start from r²SCAN's structures and spins, or from each other's, and try no other charge, and r²SCAN takes HSE06's band edges.", "formation_energy_from_the_elements_in_mid_gap": {"about": "The guest comes from its element at 0 K, and any atom that it replaces returns to its own, so no compound limits their chemical potentials. The Fermi level is in the middle of HSE06's gap, and each method has its own lowest charge there. The elements have r²SCAN's structures and magnetic orders in each method, but for weak moments and moves worth under 0.05 eV, and any change that r²SCAN found in a larger supercell is added in each. Unless it's noted otherwise, the r²SCAN and rev-vdW-DF2 values are VASP's, shifted by our DFT code's difference from it on single points in r²SCAN. The HSE06 value comes from the same code and supercells as its levels, with no dispersion forces. The rev-vdW-DF2 value comes from single points in VASP on r²SCAN's structures and spins, at each charge within 0.5 eV of the lowest in r²SCAN. HSE06's and rev-vdW-DF2's formation energies haven't been checked against measurements.", "r²SCAN": {"program": "VASP, shifted towards our DFT code", "charge": -2, "energy_eV": 2.18}, "HSE06": {"program": "our DFT code", "charge": -2, "energy_eV": 2.24, "by_charge_with_fermi_level_at_valence_band_top_eV": {"0": 3.02, "−1": 3.51, "−2": 4.53}}, "rev-vdW-DF2": {"program": "VASP, shifted towards our DFT code", "charge": -2, "energy_eV": 1.91}, "agreement": {"on_the_sign": "they agree", "spread_eV": 0.33, "spread_as_percent_of_the_mean_size": 16}}, "explaining_quantities": {"about": "These are for the first supercell, and the charges that came out stable, except those whose energy is only an estimate. Each functional relaxes from the last one's structure, and stops once it's predicted to gain under 8 meV more (16 in r²SCAN, after its first step), so distances may be a few hundredths of an Å off its own minimum, or still the last one's. One k-point can split bonds that should be equal, by as much as 6% for a soft centre in a narrow gap, and so a splitting of that size doesn't show a real distortion. A guest's move off its site may be false too. Orbitals are Kohn–Sham ones at the supercell's one k-point, which misses the band edges, and count from that functional's own valence-band top with no correction for the cell's charge, so they aren't transition levels. The nearest atoms needn't all be bonded.", "host_band_edges_on_r²SCAN's_structure_with_the_mean_potentials_aligned": {"r²SCAN": {"valence_band_top_eV": 0.0, "conduction_band_bottom_eV": 1.89}, "HSE06": {"valence_band_top_eV": -0.26, "conduction_band_bottom_eV": 2.03}}, "host_static_permittivity_in_r²SCAN_principal_values": [10.9, 10.9, 10.9], "r²SCAN": {"moments_and_shares": "within VASP's atomic spheres", "nearest_atoms_of_the_replaced_atom_Å": {"P": [2.36, 2.36, 2.36, 2.36]}, "by_charge": {"+1": {"nearest_atoms_Å": {"P": [2.3, 2.31, 2.31, 2.31]}, "guest_off_its_site_Å": 0.01, "largest_move_of_a_host_atom_Å": 0.07, "the_cell's_moment_μB": 3, "moment_on_the_guest_μB": 0.48, "highest_filled_orbital": {"eV": -0.49, "percent_on_the_guest": 13}, "lowest_empty_orbital": {"eV": -0.16, "percent_on_the_guest": 27}}, "0": {"is_settled": false, "nearest_atoms_Å": {"P": [2.26, 2.28, 2.32, 2.33]}, "guest_off_its_site_Å": 0.08, "largest_move_of_a_host_atom_Å": 0.09, "the_cell's_moment_μB": 2, "moment_on_the_guest_μB": 0.4, "highest_filled_orbital": {"eV": -0.22, "percent_on_the_guest": 27}, "lowest_empty_orbital": {"eV": 0.1, "percent_on_the_guest": 32}}, "-1": {"nearest_atoms_Å": {"P": [2.29, 2.29, 2.3, 2.31]}, "guest_off_its_site_Å": 0.02, "largest_move_of_a_host_atom_Å": 0.1, "percent_of_the_trapped_carrier_on_the_guest": 50}, "-2": {"nearest_atoms_Å": {"P": [2.27, 2.27, 2.27, 2.27]}, "guest_off_its_site_Å": 0.01, "largest_move_of_a_host_atom_Å": 0.1, "the_cell's_moment_μB": 0, "highest_filled_orbital": {"eV": 0.37, "percent_on_the_guest": 48}, "lowest_empty_orbital": {"eV": 2.26, "percent_on_the_guest": 3}}}}, "HSE06": {"moments_and_shares": "Hirshfeld's and Voronoi's, in our DFT code", "nearest_atoms_of_the_replaced_atom_Å": {"P": [2.36, 2.36, 2.36, 2.36]}, "by_charge": {"0": {"nearest_atoms_Å": {"P": [2.28, 2.29, 2.34, 2.35]}, "guest_off_its_site_Å": 0.09, "largest_move_of_a_host_atom_Å": 0.1, "the_cell's_moment_μB": 2, "moment_on_the_guest_μB": 0.46, "highest_filled_orbital": {"eV": -0.32, "percent_on_the_guest": 13}, "lowest_empty_orbital": {"eV": 0.5, "percent_on_the_guest": 21}}, "-1": {"nearest_atoms_Å": {"P": [2.3, 2.3, 2.31, 2.31]}, "guest_off_its_site_Å": 0.01, "largest_move_of_a_host_atom_Å": 0.11, "the_cell's_moment_μB": 1, "moment_on_the_guest_μB": 0.35, "highest_filled_orbital": {"eV": -0.12, "percent_on_the_guest": 15}, "lowest_empty_orbital": {"eV": 0.86, "percent_on_the_guest": 32}}, "-2": {"nearest_atoms_Å": {"P": [2.28, 2.28, 2.29, 2.29]}, "guest_off_its_site_Å": 0.01, "largest_move_of_a_host_atom_Å": 0.08, "the_cell's_moment_μB": 0, "highest_filled_orbital": {"eV": 0.19, "percent_on_the_guest": 24}, "lowest_empty_orbital": {"eV": 2.67, "percent_on_the_guest": 1}}}}, "DD-RSH-CAM": {"moments_and_shares": "Hirshfeld's and Voronoi's, in our DFT code", "nearest_atoms_of_the_replaced_atom_Å": {"P": [2.35, 2.35, 2.35, 2.35]}, "by_charge": {"0": {"is_settled": false, "nearest_atoms_Å": {"P": [2.32, 2.33, 2.34, 2.54]}, "guest_off_its_site_Å": 0.13, "largest_move_of_a_host_atom_Å": 0.09, "the_cell's_moment_μB": 2, "moment_on_the_guest_μB": 0.89, "highest_filled_orbital": {"eV": -0.51, "percent_on_the_guest": 6}, "lowest_empty_orbital": {"eV": 0.38, "percent_on_the_guest": 9}}, "-1": {"is_settled": false, "nearest_atoms_Å": {"P": [2.36, 2.36, 2.36, 2.36]}, "guest_off_its_site_Å": 0.01, "largest_move_of_a_host_atom_Å": 0.05, "the_cell's_moment_μB": 1, "moment_on_the_guest_μB": 0.84, "highest_filled_orbital": {"eV": -0.36, "percent_on_the_guest": 6}, "lowest_empty_orbital": {"eV": 2.61, "percent_on_the_guest": 52}}, "-2": {"is_settled": false, "nearest_atoms_Å": {"P": [2.31, 2.31, 2.32, 2.31]}, "guest_off_its_site_Å": 0.01, "largest_move_of_a_host_atom_Å": 0.08, "the_cell's_moment_μB": 0, "highest_filled_orbital": {"eV": 0.14, "percent_on_the_guest": 18}, "lowest_empty_orbital": {"eV": 2.79, "percent_on_the_guest": 1}}}}}, "structure": {"host": {"relaxed_in": "r²SCAN", "relaxed_by": "our DFT code", "cell": {"a": 5.459}, "sites": [["Ga", "3c", 0, 0.5, 0.5], ["Al", "1a", 0, 0, 0], ["P", "4e", 0.25, 0.25, 0.25]], "starting_structure": "an ordered model of a disordered alloy, made by putting other elements into a structure from the Materials Project or the Crystallography Open Database and relaxing it with the learned potential PET-OMat"}, "defect_in_r²SCAN": {"supercell_vectors_Å": [[-5.459, -5.459, 5.459], [-5.459, 5.459, 5.459], [-5.459, 0.0, -10.919]], "the_16_nearest_atoms_from_the_guest_by_charge_Å": {"+1": [["P", 1.34, -1.32, -1.33], ["P", 1.34, 1.33, 1.33], ["P", -1.33, 1.33, -1.33], ["P", -1.34, -1.33, 1.33], ["Ga", 0.03, -2.71, 2.71], ["Ga", -0.03, -2.71, -2.71], ["Ga", -2.71, -2.71, -0.02], ["Ga", 2.72, -2.71, 0.02], ["Ga", -0.01, 2.72, 2.72], ["Ga", -2.72, 0.02, 2.72], ["Ga", -2.72, 2.72, 0.02], ["Ga", 0.02, 2.72, -2.72], ["Ga", -2.72, -0.02, -2.73], ["Ga", 2.73, -0.02, 2.72], ["Ga", 2.73, 0.02, -2.73], ["Ga", 2.73, 2.72, -0.02]], "0, not settled": [["P", 1.38, -1.21, -1.33], ["P", -1.38, -1.2, 1.36], ["P", -1.35, 1.39, -1.28], ["P", 1.33, 1.39, 1.32], ["Ga", 0.01, -2.61, -2.69], ["Ga", -0.01, -2.6, 2.71], ["Ga", -2.73, -2.62, 0.02], ["Ga", 2.73, -2.62, -0.01], ["Ga", -2.72, 0.07, -2.69], ["Ga", 2.72, 0.06, 2.71], ["Ga", 0.0, 2.77, -2.68], ["Ga", -0.01, 2.77, 2.7], ["Ga", 2.74, 0.06, -2.73], ["Ga", 2.72, 2.78, 0.0], ["Ga", -2.75, 0.07, 2.76], ["Ga", -2.73, 2.79, 0.02]], "-1": [["P", -1.37, -1.26, 1.33], ["P", 1.33, -1.27, -1.37], ["P", 1.33, 1.3, 1.35], ["P", -1.37, 1.28, -1.35], ["Ga", -0.04, -2.66, 2.69], ["Ga", 2.69, -2.66, -0.05], ["Ga", 2.68, 2.69, 0.02], ["Ga", -0.03, 2.68, -2.7], ["Ga", -2.72, -2.67, 0.02], ["Ga", 0.02, 2.7, 2.7], ["Ga", 0.02, -2.67, -2.72], ["Ga", -2.71, 2.69, -0.02], ["Ga", 2.72, 0.04, 2.73], ["Ga", 2.73, -0.02, -2.75], ["Ga", -2.76, -0.01, 2.73], ["Ga", -2.75, 0.02, -2.74]], "-2": [["P", -1.31, -1.31, 1.31], ["P", 1.31, -1.31, -1.31], ["P", 1.31, 1.32, 1.31], ["P", -1.31, 1.32, -1.31], ["Ga", 2.69, 0.05, 2.69], ["Ga", -2.69, 2.7, -0.04], ["Ga", -2.69, 0.05, -2.69], ["Ga", 2.69, 2.7, 0.04], ["Ga", 0.03, 2.7, 2.69], ["Ga", -0.03, 2.7, -2.69], ["Ga", -2.7, -0.05, 2.7], ["Ga", 2.7, -0.05, -2.7], ["Ga", 2.7, -2.7, -0.05], ["Ga", -2.7, -2.7, 0.05], ["Ga", -0.06, -2.7, 2.7], ["Ga", 0.06, -2.7, -2.71]]}}}, "notes": {"on all the methods": ["Charges from +4 to −4 were calculated, in a supercell of 48 atoms whose images lie 9.5 Å apart. There, at one mean-value k-point, away from Γ, VASP relaxed 53 defect structures with PBEsol, and then, with r²SCAN, the best at each charge that the defect held. A relaxation stops, often at its first step in the second functional, once it is predicted to gain under 4 meV more in the first or 8 meV in the second (16 after its first step), and that gain is counted. One that runs out of steps may have up to 50 meV left. The size correction (after Kumagai and Oba) uses a static permittivity of 10.9. Of the structures in PBEsol, 24 began from random distortions, at charges of +1, 0, −1 and −2. Where PBEsol left other forms near the best there, the lowest few were relaxed in r²SCAN too. That stage found no clearly lower state that is counted.", "Every value leaves out spin–orbit coupling, which in r²SCAN narrows the host's gap by 0.02 eV (1%).", "The host was relaxed with its symmetry kept. On a coarser k-mesh that both codes took, VASP's gap with the supercell's PAW files differs from our DFT code's in HSE06 by +0.000 eV (+0.0%), and in DD-RSH-CAM by +0.007 eV (+0.3%).", "DD-RSH-CAM's share of exact exchange comes from the electronic permittivity in r²SCAN, and wasn't made self-consistent. Fitted to the screening in the random-phase approximation on r²SCAN's bands, its inverse range is 1.25 Å⁻¹.", "The search can still miss a lower structure. In 91 settled defects of a random sample, twelve further random starting structures at each charge that they held lowered the least energy at some Fermi level by over 0.1 eV in 11, in r²SCAN's first supercell. The median of those falls was 0.4 eV (17% of the gap), and the largest 1.9 eV. Counting unstable charges too, 27 of 424 states fell by over 0.1 eV. This record's values include no such further random structures.", "To scale any error here, 0.1 eV is 4.4% of this crystal's gap in HSE06. The tests and other runs of ours that the methods' notes cite mostly used earlier builds of the programs."], "on r²SCAN": ["Aligned by the mean electrostatic potential, HSE06's valence-band top lies 0.26 eV below r²SCAN's, and its conduction-band bottom 0.14 eV above r²SCAN's, whose gap is 1.89 eV with the supercell's settings. Unless it is said below, a deep level stays put while those edges move, so its depth changes by that edge's shift.", "With r²SCAN, VASP also relaxed the states that are stable or nearly so in a larger supercell, of 96 atoms whose images lie 13.4 Å apart, and corrected them likewise. That changed their energies by −0.43 eV at +1, −0.32 eV at 0, −0.14 eV at −1, −0.12 eV at −1 with the hole trapped and −0.04 eV at −2. The results include those changes, while the structures and the relaxation that follows a capture are the first cell's. Any other charge takes the change of the nearest one that was repeated without a trapped carrier. Counting from the valence-band top, the first cell alone gave (0/−1) unsettled at 0.38 eV; (−1/−2) at 1.05 eV. A still larger cell might move (+1/0) by up to as much again, either way.", "The level (0/−1) isn't settled, since if the localised hole comes out too deep, it comes out too near the valence band. The crossing (0/−2) doesn't depend on that, and lies 0.85 eV above the valence-band top. At the level (−1/−2) the hole is localised on a single Cu (one with 4 P neighbours). Its energy is taken from the orbital that it empties, in the distorted cell with that orbital filled, since r²SCAN would spread it out, and moves with the valence-band top from r²SCAN to HSE06.", "At a charge of −2, it has 4 P at 2.27 Å, where Al had 4 P at 2.36 Å. At a charge of 0, with two unpaired electrons and 58% of the atoms' spin on one Cu and two P, it has 4 P at 2.26 to 2.33 Å, where Al had 4 P at 2.36 Å. At a charge of +1, with three unpaired electrons and 36% of the atoms' spin on one Cu and one P, it has 4 P at 2.31 Å, where Al had 4 P at 2.36 Å. At a charge of −1 the defect has the localised hole. 50% of its orbital is on one Cu, with 16% in all on two P nearby. The Cu's 4 bonds to P, of 2.27 Å, lengthen by 0.03 Å.", "These energies put the crystal 3 meV per atom above its competing phases of other formulas, which is within the functional's error, so it is taken as level with them, which narrows the chemical potentials' range or fixes them.", "The following capture's numbers are only for information, and aren't settled, since the carrier is loosely trapped, and in an earlier test in GaN such a one's emission came out 0.8 eV too low, or 23% of its gap. At a charge of −1 the defect can capture an electron from the conduction-band bottom, which frees 1.15 eV. The atoms then move, by 1.7 amu^½ Å in mass-weighted distance, and give 0.16 eV to phonons, so the emission peaks at 0.98 eV. Of that relaxation, 0.05 eV is the correction for the cell's size, mostly for the ions' polarisation beyond it. The motion and its forces are only those within the cell. By the forces that set off that motion, the phonons' mean energy is 29 meV, and so the Huang–Rhys factor is 5.4. That makes the band 0.16 eV wide at half its height in the cold, and 0.23 eV at 300 K. The two states' parabolas cross 1.5 eV up, which is the classical barrier to capture without light. Any error in HSE06's gap passes into these energies.", "Where Cu has a partly filled d or f shell, its levels are less sure, since r²SCAN misplaces such a shell. The spin isn't settled, since in the first supercell, with no unpaired electrons the charge of 0 lies only about 0.08 eV higher than with two.", "These numbers aren't settled, and are only for information. With the Fermi level at the valence-band top, the formation energy came out at 4.39 eV at a charge of +4 and 3.29 eV at +3. Counted from the valence-band top, the runs put the level (0/−1) at 0.57 eV.", "With the Fermi level less than 0.65 eV below the conduction-band bottom its energy is below zero, so it would form until it had pushed the Fermi level back.", "At a charge of +2, where it isn't stable, the last carriers may be the band's own, which only so small a cell holds near the defect. The level (+1/0) lies inside r²SCAN's own valence band, and would leave the gap if it moved with that edge to HSE06's. In GaN, two holes that spread as far over their neighbours as this one still came out about 0.2 eV too deep, or 6% of its gap, in the larger supercell. The level (+1/0) lies so near the valence-band top that the charge +1 may not be stable. The charge −1 is stable by only 0.29 eV, which is within this method's error, so it may not be stable at all.", "The chemical potentials rest on energies at 0 K in r²SCAN, by our DFT code, of the elements, the host and any competing phases, each relaxed within its symmetry and searched for lower magnetic states in small cells. Those phases were picked from lists of known and predicted crystals by earlier calculations and learned potentials' estimates, so one may have been missed. Unmeasured cells that seem to be only the host with a little of the guest weren't counted.", "The potentials depend on a compound of which our lists have no measured structure. If it isn't really so stable, the defect would usually cost less.", "Only the nearest neighbours are listed, so longer bonds may be left out."], "on HSE06": ["Our DFT code then relaxed the perfect cell and nine of the defect's structures in HSE06, on the same lattice. The perfect cell's atoms hardly moved. The valence-band top and the gap of 2.29 eV are HSE06's by our DFT code for the crystal's own cell, whose atoms were relaxed likewise, but on a k-mesh and with its symmetry kept. That hardly changed the gap.", "At each structure's end our DFT code searched for a lower electronic state, with the net spin free. The atoms were held in that search, so it can miss a state that is lower only once they have moved. For the states that count it found none more than 0.03 eV lower.", "With r²SCAN, VASP also relaxed the states that are stable or nearly so in a larger supercell, of 96 atoms whose images lie 13.4 Å apart, and corrected them likewise. That changed their energies by −0.43 eV at +1, −0.32 eV at 0, −0.12 eV at −1 and −0.04 eV at −2. HSE06 wasn't run in that cell, and its energies at those charges are given the same changes. A still larger cell might move a level by up to as much again, either way. Any other charge takes the change of the nearest one that was repeated without a trapped carrier. Where its own hole is spread and not trapped, that state takes the change of the one without it.", "As the Fermi level rises through the gap, the defect's charge goes from 0 to −1, then −2. (0/−1) lies 0.49 eV above the valence-band top and 1.79 eV below the conduction-band bottom. (−1/−2) lies 1.01 eV above the valence-band top and 1.28 eV below the conduction-band bottom. No positive state was found to be stable in the gap (though the crossing (+1/0) lies only 0.08 eV inside the valence band).", "Counting from the valence-band top, the study from r²SCAN's energies, in the same gap, has (+1/0) at 0.04 eV; (0/−1) unsettled at 0.57 eV; (−1/−2) at 1.14 eV. That study's energy at a charge of −1 isn't plain r²SCAN's, whose self-interaction tends to spread a carrier. The trapped hole's energy is taken from its orbital, as calculated in the same structure without that carrier.", "At a charge of −2, it has 4 P at 2.29 Å, where Al had 4 P at 2.36 Å. At a charge of −1, with one unpaired electron and 35% of the atoms' spin on one Cu, it has 4 P at 2.30 Å, where Al had 4 P at 2.36 Å. At a charge of 0, with two unpaired electrons and 52% of the atoms' spin on one Cu and two P, it has 4 P at 2.28 to 2.35 Å, where Al had 4 P at 2.36 Å.", "The defect's own relaxation in HSE06 gained 0.04 eV at +4, 0.02 eV at +3, 0.02 eV at +2, 0.01 eV at +1, 0.01 eV at 0, 0.01 eV at −1 and 0.01 eV at −2. With self-interaction taken out, the study in r²SCAN traps a hole 1.14 eV from the valence-band top, at a charge of −1. Methods can differ by half an eV or more on such a carrier, even on one structure.", "At a charge of −1 the defect can capture an electron from the conduction-band bottom, which frees 1.28 eV. The atoms then move, by 2.1 amu^½ Å in mass-weighted distance, and give 0.19 eV to phonons, so the emission peaks at 1.08 eV. Of that relaxation, 0.06 eV is the correction for the cell's size, mostly for the ions' polarisation beyond it. The motion and its forces are only those within the cell. By the forces that set off that motion, the phonons' mean energy is 29 meV, and so the Huang–Rhys factor is 6.5. That makes the band 0.18 eV wide at half its height in the cold, and 0.25 eV at 300 K. The two states' parabolas cross 1.5 eV up, which is the classical barrier to capture without light. Any error in HSE06's gap passes into these energies. Stiff modes rule the phonons' mean energy, so the Huang–Rhys factor is a lower bound. This isn't the light of a transition within Cu's own d or f shells, which wasn't calculated. This hybrid's light, as it's calculated here, wasn't checked against measurement.", "Where Cu has a partly filled d or f shell, its levels are less sure, since its starting structures and spins come from semilocal functionals, and a hybrid too can misplace such a shell.", "The search can miss holes that are trapped on separate anions, and the hybrid was given a further start for them only where its notes say so, on one choice of atoms. So a state with several holes may lie lower than any here, by some tenths of an eV or more, which would move or add levels on the valence band's side.", "Only the nearest neighbours are listed, so longer bonds may be left out."], "on DD-RSH-CAM": ["Our DFT code then relaxed the perfect cell and ten of the defect's structures in DD-RSH-CAM, on the same lattice. The perfect cell's atoms moved by up to 0.01 Å, which gained 0.01 eV, and the defect's structures were given the same moves beforehand. The valence-band top and the gap of 2.38 eV are DD-RSH-CAM's by our DFT code for the crystal's own cell, whose atoms were relaxed likewise, but on a k-mesh and with its symmetry kept. That widened the gap by 0.01 eV. DD-RSH-CAM's share of exact exchange falls from 100% at short range to 11% at long range, which is the inverse of the crystal's electronic permittivity, and is half way between at 0.4 Å.", "At each structure's end our DFT code searched for a lower electronic state, with the net spin free. The atoms were held in that search, so it can miss a state that is lower only once they have moved. For the states that count it found none more than 0.03 eV lower.", "At a charge of 0 the defect was also relaxed from the structure and spin that it has in HSE06, which gave no clearly lower state that it holds tightly.", "With r²SCAN, VASP also relaxed the states that are stable or nearly so in a larger supercell, of 96 atoms whose images lie 13.4 Å apart, and corrected them likewise. That changed their energies by −0.43 eV at +1, −0.32 eV at 0, −0.12 eV at −1 and −0.04 eV at −2. DD-RSH-CAM wasn't run in that cell, and its energies at those charges are given the same changes. A still larger cell might move a level by up to as much again, either way. Any other charge takes the change of the nearest one that was repeated without a trapped carrier. Where its own hole is spread and not trapped, that state takes the change of the one without it.", "Its levels in DD-RSH-CAM aren't settled, since at a charge of 0 a carrier has a wide orbital, which in so small a cell gains up to 0.2 eV too much by exchange with itself.", "Counting from the valence-band top, the study from r²SCAN's energies, in HSE06's gap of 2.3 eV, has (+1/0) at 0.04 eV; (0/−1) unsettled at 0.57 eV; (−1/−2) at 1.14 eV. That puts (+1/0) 2.24 eV and (−1/−2) 1.15 eV below HSE06's conduction-band bottom. That study's energy at a charge of −1 isn't plain r²SCAN's, whose self-interaction tends to spread a carrier. The trapped hole's energy is taken from its orbital, as calculated in the same structure without that carrier.", "These further numbers aren't settled. By DD-RSH-CAM's own states, at +4, +3, +2, +1, 0, −1 and −2, (0/−1) lies 0.28 eV above the valence-band top, and (−1/−2) lies 0.82 eV below the conduction-band bottom. The energy of so spread a hole depends on the cell. At its one k-point, the perfect crystal's highest filled level lies 0.63 eV below the valence-band top, and the hole gains up to 0.21 eV by exchange with itself."]}, "run_times": ["HSE06 single point, with a search for lower states, in our DFT code, 2 runs (48 atoms): 63 to 100 s each on 8 vCPUs (AMD EPYC).", "HSE06 relaxation, with a search for lower states, in our DFT code, 10 runs (48 atoms): 170 to 1,324 s each on 8 vCPUs (AMD EPYC, Intel Xeon).", "HSE06 band edges of the host in our DFT code, 2 runs (8 atoms): 13 s each on 16 vCPUs (AMD EPYC).", "HSE06 relaxation of the host's own cell in our DFT code (8 atoms): 9 s on 8 vCPUs (AMD EPYC).", "DD-RSH-CAM single point, with a search for lower states, in our DFT code (48 atoms): 170 s on 8 vCPUs (Intel Xeon).", "DD-RSH-CAM relaxation, with a search for lower states, in our DFT code, 11 runs (48 atoms): 154 to 3,302 s each on 8 vCPUs (AMD EPYC, Intel Xeon).", "DD-RSH-CAM band edges of the host in our DFT code, 2 runs (8 atoms): 11 s each on 16 vCPUs (AMD EPYC).", "DD-RSH-CAM relaxation of the host's own cell in our DFT code (8 atoms): 35 s on 8 vCPUs (Intel Xeon).", "HSE06 single point of a reference in our DFT code, 2 runs (1 atoms): 7 to 14 s each on 8 vCPUs (AMD EPYC).", "r²SCAN single point, with a search for lower states, in our DFT code, 5 runs (48 atoms): 29 to 141 s each on 8 vCPUs (AMD EPYC, Intel Xeon).", "r²SCAN single point of a reference in our DFT code, 2 runs (1 atoms): 3 to 4 s each on 8 vCPUs (AMD EPYC)."]}